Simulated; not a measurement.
{"formula": "Cu2In2Te3S", "space_group": "C2", "property": "surface energy and band edges", "of": {"face": "(1 1 0)", "terminations": ["Cu, with Te at 0.47 Å beneath it as cut", "Te, with In at 0.98 Å beneath it as cut"]}, "method": {"name": "r²SCAN+rVV10 on a slab, with HSE06 for the band edges that are marked so", "program": "dft", "known_error": "In our tests on ten faces, ionisation energies were on average 0.4 eV off in HSE06 and 0.8 in r²SCAN, and up to 1.1 and 1.7 too low (MgO), and seven faces' affinities 0.3 and 0.4 eV off on average, and up to 0.9 and 1.2; the surface energy is untested."}, "notes": ["The cut breaks 7.4 Cu–Te (2.57 to 2.60 Å) and 2.5 In–Te (2.79 Å) bonds per nm², for the two new faces together.", "The slab's two sides differ, so its energy and stress are their means, and any pair of numbers is in the order of the terminations.", "The slab is bare and stoichiometric. A learned potential (PET-OMat) chose its cut and starting positions, from which r²SCAN+rVV10 relaxed it, with its middle held. A reconstruction may have been missed.", "The remaining notes are on the crystal's structure and ground state.", "r²SCAN+rVV10 puts Cu's and Ag's filled d levels too high, so such a compound's gap is typically 0.6 to 1.1 eV too narrow, and can close.", "With spin–orbit coupling a gap in r²SCAN+rVV10 is usually too narrow, so it needn't be nearer the real one than the gap without."], "caution": "Some of these results are doubtful; see the notes after them.", "values": {"mean_surface_energy_J_per_m2": 0.5, "ionisation_energy_eV": [4.96, 4.9], "electron_affinity_eV": [4.53, 4.48], "ionisation_energy_hse06_eV": [5.37, 5.25], "electron_affinity_hse06_eV": [4.38, 4.26], "mean_tensile_surface_stress_averaged_over_directions_N_per_m": 0.3, "outer_atoms_move_out_from_slab_middle_A": [{"Cu": -0.92}, {"Te": -0.1}]}, "structure": {"cell": {"a": 13.473, "b": 6.014, "c": 6.04, "beta": 116.6}, "sites": [["Cu", "4c", 0.1131, 0, 0.8351], ["In", "4c", 0.1203, 0.4564, 0.3844], ["Te", "2a", 0, 0.759, 0], ["Te", "4c", 0.2492, 0.7257, 0.7884], ["S", "2b", 0, 0.2036, 0.5]], "relaxed_in": "r²SCAN+rVV10", "starting_structure": "a calculated one from the Open Quantum Materials Database", "slab": {"atoms": 32, "thickness_A": 21.5, "surface_cell": {"a": 6.04, "b": 7.38, "gamma": 114.1}}}, "ground_state": {"method": "r²SCAN+rVV10", "program": "dft", "energy_above_hull_meV_per_atom": 20, "magnetic_order": "none"}, "notes_on_the_results": {"notes": ["Relaxing moves Cu atoms by up to 1.0 Å, so the values are of a face that has rearranged, and may no longer end as it was cut.", "The values leave out spin–orbit coupling, which takes the crystal's gap from 0.43 to 0.31 eV, and can move both band edges."]}, "run_times": {"this_property": ["The learned potential PET-OMat, first guess at the structure, which DFT may not use (8 atoms): 6 s on 4 vCPUs (Intel Xeon).", "The learned potential PET-OMat, screening and relaxations of candidate slabs, 3 runs (at most 128 atoms): from 73 s (1 face) to 3.8 min (15 faces) on 16 vCPUs, summing to 7.1 min.", "r²SCAN+rVV10 single point, 18 runs: from 19 s (24 atoms, 9 k-points, cell with vacuum) to 5.4 min (64 atoms, 40 k-points, cell with vacuum) on 16 vCPUs, summing to 26 min.", "r²SCAN+rVV10 single point, 3 runs: from 30 s (8 atoms, 140 k-points) to 85 s (16 atoms, 105 k-points) on 4 vCPUs (Intel Xeon), summing to 2.6 min.", "r²SCAN+rVV10 single point (16 atoms, 520 k-points): 7 s on one H100 GPU.", "r²SCAN+rVV10 relaxation in a fixed cell, 6 runs (cell with vacuum): from 30 s (24 atoms, 12 k-points, 5 steps) to 2.7 min (64 atoms, 8 k-points, 7 steps) on 16 vCPUs (AMD EPYC), summing to 7.9 min.", "r²SCAN+rVV10 single point with band energies, 3 runs (cell with vacuum): from 74 s (32 atoms, 20 k-points, bands at 20 k-points) to 3.9 min (64 atoms, 15 k-points, bands at 14 k-points) on 16 vCPUs (AMD EPYC), summing to 6.5 min.", "r²SCAN+rVV10 single point with band energies, 2 runs (8 atoms, bands at 1 k-point): 14 s (75 k-points) and 19 s (5×5×5 k-mesh) on 4 vCPUs (AMD EPYC).", "HSE06 single point with band energies (8 atoms, 75 k-points, bands at 1 k-point): 33 s on 16 vCPUs (AMD EPYC).", "HSE06 single point, 3 runs: from 2.6 min (8 atoms, 75 k-points) to 11 min (24 atoms, 9 k-points, cell with vacuum) on 16 vCPUs, summing to 24 min.", "HSE06 single point (48 atoms, 6 k-points, cell with vacuum): 2.9 h on 32 vCPUs (AMD EPYC).", "Together these used 111 vCPU-hours and 7 s of an H100.", "These runs were for 5 cuts of its faces together."]}}